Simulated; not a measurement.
{"formula": "CaMn2Si2C", "space_group": "P4/mmm", "property": "orbital make-up of the electronic states", "method": {"name": "r²SCAN, with Löwdin's projections of the states", "program": "our DFT code", "known_error": "In our tests on 61 crystals, our DFT code and VASP agreed within 0.05 eV on a centre and 1 point on a share nine times in ten, but another choice of orbitals often changes a share by 10 to 60% of itself, and typically moves a centre by 0.1 eV, or by 0.3 for an early metal's d and 0.7 for a metal's p."}, "notes": ["Our DFT code projects the states on free atoms' orbitals, made orthogonal by Löwdin's method, and our own script averages over energy, so counts and shares are approximate.", "A shell's centre is the mean energy of the middle 80% of its filled states, over all its element's atoms, and its marks are the means around their 10% and 90% points. Its count includes its share of the bonds, so a formally empty shell has one too.", "Energies are from the Fermi level, and states are counted down to −12 eV, or −17 for Si 3p and C 2p. A shell may have gaps between its marks, so its centre is a mean and needn't be a level. Weight in a distant band can pull a mark far out, and the centre too.", "Densities of states are of both spins, and are converged to about 5%, except beside narrow peaks and in dips. Those at the Fermi level are averaged over about 0.1 eV, so beside a steep edge they take in its tail.", "The rest of the states lies in shells that aren't named, such as most elements' outer s, or in no orbital, as between the atoms. Most metals' empty p shells aren't projected on, so their neighbours' counts and shares take in part of that weight.", "The empty d shell of Ca is projected on for the shares, and not for the counts.", "The d shell of Ca is wide enough to take in part of the neighbours' states, so its weight at the Fermi level can be too high.", "The remaining notes are on the crystal's structure and ground state.", "r²SCAN can give a metal moments that are too large, or that the real one lacks, and can choose the wrong order."], "values": {"filled_shells": {"Mn 3d": {"electrons_per_atom": 5.7, "centre_eV": -2.99, "lower_mark_eV": -5.3, "upper_mark_eV": -0.8}, "Si 3p": {"electrons_per_atom": 3.3, "centre_eV": -3.46, "lower_mark_eV": -7.2, "upper_mark_eV": -1.1}, "C 2p": {"electrons_per_atom": 3.4, "centre_eV": -4.28, "lower_mark_eV": -6.2, "upper_mark_eV": -1.6}}, "states_at_the_fermi_level_per_eV_per_atom": 0.44, "mean_states_per_eV_per_atom_in_ranges_from_the_fermi_level": {"−1.5 to 0 eV": 0.43, "−0.3 to 0 eV": 0.37, "0 to 0.3 eV": 0.43, "0 to 1.5 eV": 0.56}, "shares_at_the_fermi_level_percent": {"Mn 3d": 54, "Si 3p": 23, "Ca 3d": 10, "C 2p": 4, "the rest": 9}, "states_at_the_fermi_level_per_eV_per_atom_of_its_element": {"Ca 3d": 0.26, "Mn 3d": 0.71, "Si 3p": 0.31, "C 2p": 0.097}}, "structure": {"cell": {"a": 3.993, "c": 5.393}, "sites": [["Ca", "1a", 0, 0, 0], ["Mn", "2e", 0, 0.5, 0.5], ["Si", "2h", 0.5, 0.5, 0.224], ["C", "1b", 0, 0, 0.5]], "relaxed_in": "r²SCAN", "starting_structure": "a calculated one, made by putting other elements into a structure from the Materials Project or the Crystallography Open Database and relaxing it with the learned potential PET-OMat"}, "ground_state": {"method": "r²SCAN", "program": "our DFT code", "energy_above_hull_meV_per_atom": 139, "magnetic_order": "antiferromagnetic"}, "notes_on_the_results": {"notes": ["Within 1.5 eV of the Fermi level the density of states, per eV and atom and averaged over about 0.1 eV, is highest (0.97) at +1.05 eV. Within 1.5 eV of the Fermi level it is lowest (0.19) at −0.35 eV."]}, "run_times": {"this_property": ["Our DFT code, r²SCAN single point with density of states, 2 runs (12 atoms, 324 k-points, 1,734-point k-mesh for the density of states, spin-polarised): 20 to 26 s each on 16 vCPUs (AMD EPYC).", "Of these, the runs added for the analysis of the shells (methods run: r²SCAN) used 5.3 vCPU-minutes.", "Of these, the runs added for the analysis of the Fermi level (methods run: r²SCAN) used 6.9 vCPU-minutes.", "A calculation may also rest on runs that weren't added for it."]}}